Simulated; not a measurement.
{"formula": "Zr6IrSn", "space_group": "Pm-3", "property": "magnetic ground state among collinear orders", "method": {"name": "r²SCAN", "program": "dft", "known_error": "On metals with no moment on V to Ni or in an f shell in our tests, it told rightly whether a magnet has a net moment or is an antiferromagnet in 4 of 7, gave moments to 7 of 18 that have no magnetic order, and made weak magnets' moments several times too large. Its competing phases and elements may have used any of our builds. Put on one zero, their energies agreed within 0.13 meV per atom in nine of ten, but about one magnetic run in fifty ended in another state."}, "notes": ["The moments are spins alone, and a site's is that within a sphere whose radius is about 0.4 of its atom's shortest bond.", "The values leave out spin–orbit coupling."], "caution": "Some of these results are doubtful; see the notes after them.", "values": {"magnetic_order": "ferromagnetic", "kind_of_order_is_decided_in_this_method": false, "net_moment_μB_per_formula_unit": 0.46, "magnetisation_T": 0.032, "site_moments_μB": {"Zr": 0.04}, "spin_polarisation_at_fermi_level_percent": -5, "list_of_orders": [{"order": "parallel spins", "energy_meV_per_magnetic_atom": 0}, {"order": "no moments", "energy_meV_per_magnetic_atom": 1.4}]}, "structure": {"cell": {"a": 5.512}, "sites": [["Zr", "6f", 0.2393, 0, 0.5], ["Ir", "1a", 0, 0, 0], ["Sn", "1b", 0.5, 0.5, 0.5]], "relaxed_in": "r²SCAN", "starting_structure": "a calculated one from the Alexandria database"}, "ground_state": {"method": "r²SCAN", "program": "dft", "energy_above_hull_meV_per_atom": 74}, "notes_on_the_results": {"notes": ["By their coarse meshes of k-points, the list's energies can be several meV off.", "The polarisation is averaged over about 0.1 eV, and is negative since it favours the minority spin.", "The magnetic order is undecided, since the lowest states are too close to rank with confidence. One of them has no moments, and the values are for another. DFT often gives a metal weak moments that the real one lacks, so this one's may not be real.", "This is the lowest state found from seven collinear starts. The list's distances and energies, per Zr or Ir atom, are from rougher runs with fewer k-points, on the structure relaxed from parallel spins. With the full k-points, and relaxed only where that promised a gain, the best other state lies 0.3 meV per Zr or Ir atom higher.", "Its states at the Fermi level have no value with spin–orbit coupling, since the ground state and the further runs with it and without it don't all have the same net moment, which may or may not be the coupling's doing."]}}